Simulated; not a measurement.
{"molecule": "TiI2", "what": "The cross section and rate for the ionisation of titanium diiodide by electrons, with its polarisability, in the gas", "formula": "I2Ti", "about": "Each species is calculated as one molecule in vacuum, in its lowest form found. Molecules are chosen to fill series, and some have never been made.", "series": ["The ions of MI2, in the gas", "The ions of TiX2, in the gas", "The ions of TiCl₂₋ₙIₙ, in the gas", "The ions of TiIₙ, in the gas"], "method": {"structure": "The lowest form found of the neutral, a triplet, from starts that the learned potential OrbMol-v2 proposed. It was relaxed in ωB97X-D3(BJ), in PySCF.", "cross_section": "The binary-encounter-Bethe (BEB) model of Kim and Rudd (Phys. Rev. A 50, 3954), a formula with no fitted constant, on the binding and kinetic energies of Hartree–Fock orbitals from PySCF 2.15.1. Those are in def2-TZVP. The level with the largest share (77%) of the orbital that ωB97X-D3(BJ)'s ion lacks is moved to ωB97M-V's vertical ionisation energy, as is any that lies above that, and the others keep Hartree–Fock's energies, which are often too deep. The rates depend strongly on those levels, so they're rougher than the peak. It's the total over all the ions that a collision gives, but leaves out excitation followed by autoionisation. Orbitals of like energies are listed together. Atoms beyond Ne have that basis uncontracted, and SBKJC core potentials, after Huo and Kim (Chem. Phys. Lett. 319, 576). Ionisation from those cores is left out.", "on_G₀W₀'s_levels": "The same sum, on ωB97X-D3(BJ)'s orbitals in that basis, with their binding energies from PySCF's G₀W₀ (density-fitted, by analytic continuation), and with no level moved. Each estimates a band of the photoelectron spectrum, without spin–orbit coupling, though beyond about 20 eV a real band often breaks up into satellites. Levels that DFT puts deeper than 40 eV only keep DFT's energies, and are marked so. A level's make-up is Löwdin's, in the free atoms' orbitals. Each spin has levels of its own, which only roughly stand for the ion's multiplets.", "dipole_and_polarisability": "ωB97M-V without its VV10 term, in PySCF, with all electrons in x2c-TZVPPall and diffuse functions. The polarisability is the electronic part alone, from the dipole in small static fields."}, "checks_against_measurements": ["On 1 measured peak cross section of a transition metal's compound, BEB on Hartree–Fock's levels is off by 0.30 Å² (2.0%), but that is too few to judge. BEB on G₀W₀'s levels is off by 9.7%.", "The rates, and the cross sections away from the peak, aren't checked.", "On 23 measured first photoelectron bands of transition metals' compounds (mostly closed shells), G₀W₀ is off by a mean of 0.25 eV (2.6%) and at most 0.7 eV, which passes the limit of 5% that was set beforehand. Their deeper levels aren't checked.", "On 16 measured polarisabilities (of hydrides, halides, three metallocenes and OsO4), ωB97M-V is off by a mean of 0.31 Å³ (3.6%), which passes the limit of 6% that was set beforehand, as do its trends. It had no case like this one, so this counts as unchecked."], "vertical_ionisation_energy_eV": {"ωB97M-V": 8.3, "PBE0-D3(BJ)": 8.06, "r²SCAN-D4": 7.89, "B2GP-PLYP-D3(BJ)": 8.0, "CCSD(T)": 8.07}, "Hartree–Fock_orbitals_[binding_eV,kinetic_eV,electrons]": [[10.3, 12.8, 8], [10.4, 44.0, 1, "moved to the ionisation energy"], [10.8, 15.7, 2], [12.0, 15.4, 1], [13.2, 105.2, 1], [13.4, 58.7, 1], [23.9, 10.9, 4], [48.3, 65.0, 3], [52.5, 65.2, 3], [78.7, 36.8, 1], [82.2, 36.8, 1]], "BEB_cross_section_Å²": {"10 eV": 0.145, "12 eV": 1.79, "15 eV": 4.82, "20 eV": 8.5, "30 eV": 12.3, "50 eV": 14.2, "70 eV": 13.9, "100 eV": 12.8, "200 eV": 9.44, "500 eV": 5.28, "1000 eV": 3.14}, "its_peak": {"eV": 54, "Å²": 14.2}, "BEB_rate_coefficient_for_Maxwellian_electrons_m³_per_s": {"kT = 2 eV": {"value": 8.3e-16, "with_the_methods'_highest_and_lowest_ionisation_energies": [8.3e-16, 8.8e-16]}, "kT = 3 eV": {"value": 5.9e-15, "with_the_methods'_highest_and_lowest_ionisation_energies": [5.9e-15, 6.1e-15]}, "kT = 5 eV": {"value": 3.2e-14, "with_the_methods'_highest_and_lowest_ionisation_energies": [3.2e-14, 3.2e-14]}, "kT = 10 eV": {"value": 1.3e-13, "with_the_methods'_highest_and_lowest_ionisation_energies": [1.3e-13, 1.3e-13]}}, "on_G₀W₀'s_levels": {"G₀W₀_levels_[binding_eV,kinetic_eV,electrons,make-up]": [[8.6, 65.8, 1, "56% Ti 3d, 28% Ti 4s"], [9.7, 104.9, 1, "94% Ti 3d"], [10.0, 12.7, 4, "99% I 5p"], [10.2, 15.2, 4, "87% I 5p"], [10.4, 16.1, 2, "98% I 5p"], [11.5, 17.4, 1, "78% I 5p"], [11.8, 33.5, 1, "62% I 5p, 26% Ti 3d"], [20.7, 11.1, 4, "92% I 5s"], [43.6, 64.7, 3, "100% Ti 3p", "DFT's"], [45.5, 65.1, 3, "100% Ti 3p", "DFT's"], [68.9, 36.6, 1, "99% Ti 3s", "DFT's"], [70.7, 36.7, 1, "99% Ti 3s", "DFT's"]], "BEB_cross_section_Å²": {"10 eV": 0.0892, "12 eV": 2.08, "15 eV": 5.27, "20 eV": 9.03, "30 eV": 13.1, "50 eV": 15.2, "70 eV": 14.9, "100 eV": 13.7, "200 eV": 10.1, "500 eV": 5.66, "1000 eV": 3.37}, "its_peak": {"eV": 54, "Å²": 15.2}, "BEB_rate_coefficient_for_Maxwellian_electrons_m³_per_s": {"kT = 2 eV": 9.2e-16, "kT = 3 eV": 6.4e-15, "kT = 5 eV": 3.5e-14, "kT = 10 eV": 1.4e-13}, "agreement": "Its first level, at 8.62 eV, is 3% above ωB97M-V's vertical ionisation energy without its spin–orbit shift. Its peak is 7% above that on Hartree–Fock's levels, and its rate at kT = 3 eV is 10% above theirs."}, "in_ωB97M-V": {"dipole_moment_D": 0.0, "mean_polarisability_Å³": 16.1}, "atoms_in_ωB97X-D3(BJ)_Å": "Ti 0.000 0.000 0.000; I -2.163 0.413 1.348; I 2.163 -0.413 -1.347", "run_times": ["ωB97X-D3(BJ) relaxations of a neutral species, with its vibrations, and its single points in four functionals and with spin–orbit coupling, and its ions at that structure, its Hartree–Fock orbitals and its dipole in small fields, in PySCF (3 atoms): 973 s on 4 vCPUs (AMD EPYC).", "ωB97X-D3(BJ) single points of a neutral and its cation, with the neutral's Hartree–Fock orbitals and G0W0 levels, in PySCF (3 atoms): 144 s on 4 vCPUs (Intel Xeon)."]}